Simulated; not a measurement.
{"formula": "Ti5NbRh4", "space_group": "P4/mmm", "property": "optical response and colour of a metal", "method": {"name": "r²SCAN", "program": "dft", "known_error": "In our tests on 21 metals, its reflectance near 633 nm missed the measured one by 4 percentage points in the median, but by 19 to 28 in copper, TiN and AuAl₂, and in an earlier test by 38 in VN."}, "notes": ["The spectrum is that of independent particles, without local fields or spin–orbit coupling. The free electrons' damping isn't calculated, but taken as 0.1 eV. The transitions between bands are smeared by 0.1 eV, and their lifetimes, which would smooth peaks and dips, are left out.", "A reflectance is a flat surface's at normal incidence, and the colour is that of its mirror reflection in daylight. They and ε are means over polarisations. The film is free-standing and has that mean ε, and the sunlight is AM1.5G. The sphere is far smaller than the wavelength, and a value for a range is a mean over photon energy. The dip is the lowest clear local minimum from 390 to 750 nm, and its place is only rough.", "The lowest plasmon is taken as the first energy at which ε₁ rises through zero with an ε₂ under 2, or under 5 if that zero is sharp. The strongest peak of energy loss can lie far higher. Over 8 eV ε₁ often grazes zero, so the plasmon can be many eV wide, and another zero could have counted. Its energy hasn't been tested against measurement."], "values": {"unscreened_plasma_energy_of_free_electrons_eV": 4.24, "least_unscreened_plasma_energy_over_polarisations_eV": 2.11, "polarisation_of_plasmon_and_onset": "across c", "lowest_plasmon_eV": 11.11, "interband_onset_eV": null, "reflectance_percent": {"450 nm": 47, "550 nm": 48, "633 nm": 50, "650 nm": 52}, "permittivity_at_633_nm": {"ε1": 1.0, "ε2": 17}, "dip_in_reflectance": {"wavelength_nm": 480, "reflectance_percent": 45}, "interband_ε2": {"0.5 eV": 91, "0.75 eV": 55, "1 eV": 44, "1.25 eV": 33, "1.5 eV": 24, "2 eV": 17, "3 eV": 20, "5 eV": 12}, "colour_CIELAB": {"L*": 75, "a*": 3, "b*": 1, "C*": 3}, "sunlight_absorbed_by_an_opaque_piece_percent": 40, "daylight_through_a_10_nm_film_percent": 26, "width_of_hyperbolic_range_eV": 0.0, "absorption_of_a_small_sphere_in_water_um2_per_um3": {"400 to 700 nm": 12, "700 to 1350 nm": 5.0}, "mean_interband_ε2_from_800_to_2500_nm": 45}, "structure": {"cell": {"a": 3.138, "c": 15.463}, "sites": [["Ti", "1a", 0, 0, 0], ["Ti", "2g", 0, 0, 0.1946], ["Ti", "2g", 0, 0, 0.3926], ["Nb", "1d", 0.5, 0.5, 0.5], ["Rh", "2h", 0.5, 0.5, 0.0968], ["Rh", "2h", 0.5, 0.5, 0.2886]], "relaxed_in": "r²SCAN", "starting_structure": "a guess, made by putting other elements into a known structure and scaling its cell"}, "ground_state": {"method": "r²SCAN", "program": "dft", "energy_above_hull_meV_per_atom": 50, "magnetic_order": "none"}, "notes_on_the_results": {"notes": ["The free electrons' plasma energy is 4.24 eV (5.0 across c and 2.1 along c). The plasmon is given for light polarised across c, where the crystal conducts best. That polarisation's ε₁ first rises through zero at 1.96 eV, but with an ε₂ of 15 that is too damped to count as a plasmon. The lowest zero that is sharp, or has little loss, is the plasmon at 11.11 eV.", "Up to 8 eV, the mean ε₂ of the transitions between bands has a local peak of 24 at 3.4 eV. For light polarised across c, the ε₂ of the transitions between bands is already over 1 at 0.3 eV, the lowest energy that is looked at, so no onset is given. A clear window, in which it stays under 1 just above the plasmon, is looked for only where the plasmon lies under 5 eV.", "At 633 nm, by axis, ε is −0.10 + 15i across c and 3.2 + 21i along c. Depending on the polarisation, it reflects 49% across c and 52% along c, a contrast of 3 points.", "The absorption of a small sphere of it in water has no strong, clear peak between 0.5 and 5 eV, but rises to 39 μm² per μm³ by 5 eV. The sphere's plasmon needs ε₁ near −3.5 and a small ε₂.", "From 3.57 eV to 3.75 eV, ε₁ is negative for one polarisation and positive for another, and that is the widest of several such stretches. But to count as hyperbolic it has to be larger in size than ε₂ in both, and no such range is 0.05 eV wide. Within that stretch it comes nearest at 3.64 eV, where ε is −0.27 + 23i across c and 2.1 + 23i along c."]}, "run_times": {"this_property": ["r²SCAN single point with independent-particle optics (10 atoms, 392 k-points, 172 bands, k·p interpolation between the k-points): 64 s on 4 vCPUs (AMD EPYC)."]}}